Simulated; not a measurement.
{"property": "charge levels of a point defect", "host": "3C-SiC", "formula": "SiC", "space_group": "F-43m", "defect": "a vacancy of C", "symbol": "v_C", "method": "The defects' values and the gaps are calculated by DFT, and not measured. The main ones are the hybrid HSE06's, with r²SCAN's beside them where those were obtained. The program is the DFT code, a plane-wave PAW code, at 420 eV, with one mean-value k-point in each supercell. In every functional the cell is held at r²SCAN's lattice, and the host's sites and the distances between them are r²SCAN's. At each charge r²SCAN relaxed many starts in the small cell (sites, bonds made or broken, spins and random moves), and the best of those in the main cell. HSE06 then relaxed the best few at the charges that might be stable, with further starts where a carrier might settle on one atom. In the main cell the lowest states' energies add r²SCAN's change from that k-point to a 2×2×2 mesh. Charged cells have Kumagai and Oba's correction (Phys. Rev. B 89, 195205), by our own code, with the static permittivity. Band edges are the perfect crystal's in the same functional, a hybrid's from a coarse mesh plus r²SCAN's change to a fine one, and they aren't shifted to the measured gap. As a check of the size, r²SCAN's lowest structures were relaxed again in the large cell. There is no spin–orbit coupling, dispersion term or vibrational energy. Each run's spin is collinear and fixed. Open shells with no net spin were tried only on dangling bonds in a covalent crystal, or where some moments had turned over by themselves. Holes on separate anions were mostly tried only with parallel spins, so their net spin is undecided.", "known_error": "Against 60 measured levels of pairs, most of them in Si and none a deep one in an oxide, this method's HSE06 missed by 0.09 eV on average and by at most 0.42, so close levels or spins may be in the wrong order, and 14 of the 60 came out metastable or at or beyond a band's edge. Against 18 measured binding energies HSE06 missed by 0.21 eV on average and by at most 0.74, nearly always binding too strongly. Other functionals' values weren't checked against measurements. Levels in wide-gap oxides and nitrides are probably less sure, since they move with the share of exact exchange. The large cell moved about 95% of r²SCAN's levels and bindings by 0.09 eV or less, though it tends to move a layered host's further. Searching 61 defects again, with three times the random moves, found a lower state in HSE06 for 5 of them, by 0.2 to 0.5 eV, and at 7 of 183 stable charges.", "definitions": "Each charge has the lowest sites, shape and spin that were found for it, so a level may join states on unlike sites. Levels are thermodynamic. Stable charges, structures and unlabelled values are HSE06's. A level at or just beyond an edge is of a localised state, and may lie inside the real gap, above all where HSE06's is too narrow. Another functional's values are for the same charges, from its own valence band, and may lie outside its own gap. They're left out where no such state was obtained in it, or its lowest isn't counted. A state isn't counted if a carrier has over 30% of its weight spread on the far half of the atoms, so shallow, hydrogen-like levels are missing, and such a donor or acceptor shows as charged across the gap. Nor is one in which the host breaks down at an extreme charge, by joining its anions with more holes than the parts bring or by further atoms leaving their sites, though most that have a milder charge's shape do count, as do most pairs with v_O at +2. Such states weren't searched in full. A state's energy is its cell's less the perfect cell's, with its electrons exchanged at the valence band's top and no reservoir for its atoms. Its nearest atoms are in Å from its middle. An atom's moment is the spin in its share of the cell, which can be a neighbour's dangling bond's. A small v is a vacancy.", "notes_with_values_in_HSE06_unless_they_name_another_method": [], "band_gap_eV": {"HSE06": 2.23, "r2SCAN": 1.71}, "stable_charges_in_HSE06": [2, 1, 0], "charge_transition_levels": [{"transition": "(+2/+1)", "above_valence_band_eV": {"HSE06": 1.75, "r2SCAN": 1.3, "r2SCAN_in_the_large_cell": 1.29}, "below_conduction_band_in_HSE06_eV": 0.47}, {"transition": "(+1/0)", "above_valence_band_eV": {"HSE06": 1.82, "r2SCAN": 1.52, "r2SCAN_in_the_large_cell": 1.5}, "below_conduction_band_in_HSE06_eV": 0.41}], "states": [{"method": "HSE06, with r²SCAN's change to the finer mesh in its energy", "charge": 2, "stable_for_fermi_levels_eV": [0.0, 1.75], "net_spin_μB": 0, "structure": "A 4-fold site of C is empty.", "energy_eV": {"HSE06": 252.235}, "of_which_Kumagai_Oba_correction_eV": 0.495, "nearest_atoms": ["Si -1.16 -1.16 -1.16", "Si 1.16 -1.16 1.16", "Si -1.17 1.17 1.17", "Si 1.17 1.17 -1.17"]}, {"method": "HSE06, with r²SCAN's change to the finer mesh in its energy", "charge": 1, "stable_for_fermi_levels_eV": [1.75, 1.82], "net_spin_μB": 1, "structure": "A 4-fold site of C is empty. Its largest moments, in μB, are 0.18 on Si, 0.15 on Si, 0.15 on Si and 0.12 on Si.", "energy_eV": {"HSE06": 253.988}, "of_which_Kumagai_Oba_correction_eV": 0.105, "nearest_atoms": ["Si -1.08 -1.08 -1.19", "Si -1.08 1.08 1.19", "Si 1.08 -1.08 1.19", "Si 1.08 1.08 -1.20"]}, {"method": "HSE06, with r²SCAN's change to the finer mesh in its energy", "charge": 0, "stable_for_fermi_levels_eV": [1.82, 2.23], "net_spin_μB": 0, "structure": "A 4-fold site of C is empty.", "energy_eV": {"HSE06": 255.807}, "of_which_Kumagai_Oba_correction_eV": 0, "nearest_atoms": ["Si -0.97 -0.97 -1.24", "Si -0.97 0.97 1.24", "Si 0.97 0.97 -1.24", "Si 0.97 -0.97 1.24"]}, {"method": "HSE06, with r²SCAN's change to the finer mesh in its energy", "charge": -1, "stable_for_fermi_levels_eV": null, "net_spin_μB": 1, "structure": "A 4-fold site of C is empty. Of the host's other atoms, these have drawn together: Si–Si from 3.08 to 2.56 Å. Its largest moments, in μB, are 0.23 on Si and 0.20 on Si.", "energy_eV": {"HSE06": 258.669}, "of_which_Kumagai_Oba_correction_eV": 0.182}], "search": {"charges_tried": [-2, -1, 0, 1, 2, 3, 4], "r2SCAN_relaxations_in_the_small_cell": 312, "r2SCAN_relaxations_in_the_main_cell": 41, "HSE06_relaxations": 4}, "host_crystal": {"lattice": "relaxed in r²SCAN", "primitive_cell_Å": ["2.1781 -2.1781 0.0000", "-2.1781 0.0000 -2.1781", "2.1781 2.1781 0.0000"], "atoms_Å": ["Si 0.0000 0.0000 0.0000", "C 1.0891 -1.0891 -1.0891"], "static_permittivity_in_r2SCAN_xx_yy_zz": [9.8, 9.8, 9.8], "supercells": {"small": {"atoms": 90, "nearest_image_Å": 10.2}, "main": {"atoms": 216, "nearest_image_Å": 13.1, "matrix": [[-3, 0, 3], [-3, 0, -3], [-3, -6, -3]], "k_point": [0.23, -0.23, -0.25]}, "large": {"atoms": 512, "nearest_image_Å": 17.4}}}, "run_times": ["search of many r²SCAN relaxations, four at a time, in the small cell, 7 runs (89 atoms): 303 to 868 s each on 16 vCPUs (AMD EPYC).", "r²SCAN relaxation, in the main cell, 42 runs: 39 to 336 s each on 8 vCPUs (AMD EPYC).", "HSE06 band edges, in the primitive cell (2 atoms): 6 s on 32 vCPUs (AMD EPYC).", "r²SCAN band edges, in the primitive cell, 2 runs (2 atoms): 4 to 17 s each on 32 vCPUs (AMD EPYC).", "HSE06 relaxation, in the main cell, 5 runs: 5 to 13 s each on one H100.", "r²SCAN single point, in the main cell on 2×2×2 k-points, 12 runs: 51 to 157 s each on 16 vCPUs (AMD EPYC).", "r²SCAN single point, in the main cell, 4 runs: 32 to 86 s each on 8 vCPUs (AMD EPYC).", "r²SCAN relaxation, in the large cell, 5 runs: 6 to 14 s each on one H100."]}